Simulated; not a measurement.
{"formula": "C3H15Cl3MnNO3P", "space_group": "P2_1", "property": "orbital make-up of the electronic states", "method": {"name": "r²SCAN+rVV10, with Löwdin's projections of the states", "program": "our DFT code", "known_error": "In our tests on 61 crystals, our DFT code and VASP agreed within 0.05 eV on a centre and 1 point on a share nine times in ten, but another choice of orbitals often changes a share by 10 to 60% of itself, and typically moves a centre by 0.1 eV, or by 0.3 for an early metal's d and 0.7 for a metal's p."}, "notes": ["Our DFT code projects the states on free atoms' orbitals, made orthogonal by Löwdin's method, and our own script averages over energy, so counts and shares are approximate.", "A shell's centre is the mean energy of the middle 80% of its filled states, over all its element's atoms, and its marks are the means around their 10% and 90% points. Its count includes its share of the bonds, so a formally empty shell has one too.", "Energies are from the valence-band top, and states are counted down to −12 eV. A shell may have gaps between its marks, so its centre is a mean and needn't be a level. Weight in a distant band can pull a mark far out, and the centre too.", "The shares of the highest filled and the lowest empty state are means over any states that are degenerate with them. Those within 0.3 eV can differ, since a flatter band nearby can outweigh that state.", "The rest of the states lies in shells that aren't named, such as most elements' outer s, or in no orbital, as between the atoms. At the lowest empty state it is so large that the named shells are a poor description. Most metals' empty p shells aren't projected on, so their neighbours' counts and shares take in part of that weight.", "The remaining notes are on the crystal's structure and ground state.", "Without a U, the gap in r²SCAN+rVV10 of a compound with moments on an open d shell can be several times too narrow.", "r²SCAN+rVV10 can choose the wrong magnetic order, or give one to a crystal that really has none."], "caution": "Some of these results are doubtful; see the notes after them.", "values": {"filled_shells": {"N 2p": {"electrons_per_atom": 3.7, "centre_eV": -9.04, "lower_mark_eV": -10.0, "upper_mark_eV": -6.0}, "H 1s": {"electrons_per_atom": 0.5, "centre_eV": -6.83, "lower_mark_eV": -9.6, "upper_mark_eV": -4.4}, "Mn 3d": {"electrons_per_atom": 5.2, "centre_eV": -1.63, "lower_mark_eV": -4.1, "upper_mark_eV": -0.1}, "C 2p": {"electrons_per_atom": 3.4, "centre_eV": -5.79, "lower_mark_eV": -8.5, "upper_mark_eV": -3.3}, "P 3p": {"electrons_per_atom": 1.6, "centre_eV": -5.83, "lower_mark_eV": -7.6, "upper_mark_eV": -4.3}, "O 2p": {"electrons_per_atom": 5.0, "centre_eV": -5.14, "lower_mark_eV": -8.9, "upper_mark_eV": -2.5}, "Cl 3p": {"electrons_per_atom": 5.7, "centre_eV": -2.57, "lower_mark_eV": -3.6, "upper_mark_eV": -1.8}}, "shares_within_0.3_eV_of_the_valence_band_top_percent": {"Mn 3d": 62, "Cl 3p": 24, "O 2p": 9, "C 2p": 1, "the rest": 3}, "shares_within_0.3_eV_of_the_conduction_band_bottom_percent": {"Mn 3d": 89, "H 1s": 2, "Cl 3p": 1, "O 2p": 1, "the rest": 6}, "shares_of_the_highest_filled_state_percent": {"Mn 3d": 59, "Cl 3p": 28, "O 2p": 10, "the rest": 3}, "shares_of_the_lowest_empty_state_percent": {"H 1s": 35, "P 3p": 6, "C 2p": 4, "Cl 3p": 1, "O 2p": 1, "the rest": 53}, "other_spins_edge_below_the_valence_band_top_eV": 1.91, "other_spins_edge_above_the_conduction_band_bottom_eV": 0.06, "top_and_bottom_have_opposite_spins": false}, "structure": {"cell": {"a": 6.244, "b": 10.525, "c": 8.45, "beta": 98.76}, "sites": [["N", "2a", 0.1025, -0.0058, 0.4035], ["H", "2a", 0.0014, 0.9843, 0.2957], ["H", "2a", 0.024, 0.0483, 0.4793], ["H", "2a", 0.1251, 0.9027, 0.4479], ["H", "2a", 0.1165, 0.2971, 0.4461], ["H", "2a", 0.1903, 0.8929, -0.0057], ["H", "2a", 0.2152, 0.4053, 0.3104], ["H", "2a", 0.2392, 0.4922, 0.0096], ["H", "2a", 0.3601, 0.8335, 0.1255], ["H", "2a", 0.3332, 0.6957, 0.7217], ["H", "2a", 0.3984, 0.3291, 0.4666], ["H", "2a", 0.3942, 0.5508, 0.1527], ["H", "2a", 0.4055, 0.977, 0.3274], ["H", "2a", 0.4042, 0.0739, 0.4995], ["H", "2a", 0.4563, 0.6295, 0.9087], ["H", "2a", 0.4619, 0.7964, 0.8756], ["Mn", "2a", 0.0089, 0.1854, 0.8687], ["C", "2a", 0.2499, 0.3188, 0.3808], ["C", "2a", 0.3151, 0.049, 0.3824], ["C", "2a", 0.4675, 0.7033, 0.8202], ["P", "2a", 0.2814, 0.1883, 0.2519], ["O", "2a", 0.089, 0.1684, 0.1222], ["O", "2a", 0.2043, 0.8471, 0.0962], ["O", "2a", 0.2419, 0.546, 0.1045], ["Cl", "2a", 0.1898, 0.6956, 0.4193], ["Cl", "2a", 0.2537, 0.0158, 0.7949], ["Cl", "2a", 0.2832, 0.3585, 0.8253]], "relaxed_in": "r²SCAN+rVV10", "starting_structure": "a measured one from the Crystallography Open Database"}, "ground_state": {"method": "r²SCAN+rVV10", "program": "our DFT code", "energy_above_hull_meV_per_atom": 58, "magnetic_order": "ferromagnetic", "kind_of_order_is_decided_in_this_method": false}, "notes_on_the_results": {"notes": ["What a shell has below the lowest energy that is counted, as in the 2s bands of N, O and F, is left out, so its count can be short. That limit may run through a band here, so the marks and centres of N 2p may depend on it.", "The remaining notes are on the crystal's structure and ground state.", "The magnetic order is undecided, since the lowest states are too close to rank with confidence.", "The gap depends on the order: in r²SCAN+rVV10 and on the same k-points, another state, with opposed spins and no net moment, has a gap that is 0.12 eV wider."]}, "run_times": {"this_property": ["Our DFT code, r²SCAN+rVV10 single point with density of states (54 atoms, 36 k-points, 378-point k-mesh for the density of states, spin-polarised): 4.9 min on 16 vCPUs (AMD EPYC)."]}}